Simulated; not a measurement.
{"material": "amorphous Hf₄₄Y₃₁Al₂₅ oxide", "family": "amorphous high-κ oxides", "design": {"base": "Hf", "second": "Y", "second_percent": 31, "third": "Al", "third_percent": 25, "fourth": null, "fourth_percent": 0, "nitrogen": 0}, "nominal_atomic_percent": {"Al": 9.19, "Hf": 16.18, "O": 63.24, "Y": 11.4}, "method": "One cell of this glass, which learned potentials quenched from the melt and DFT then relaxed. One cell's values scatter about the glass's. Springs kept the hot anions from pairing. So fast a quench leaves more disorder than a real glass has, and the composition may really crystallise or unmix. VASP then calculated the cells in r²SCAN+rVV10 at one k-point, without spin. A cell counts as relaxed if no force is over 0.15 eV/Å. A learned potential proposes how the ions follow a strain or a field, and directions in which it slides are pinned. That can leave one cell's modulus a fifth too high. The moduli are Voigt's averages, an upper bound. Neighbours are counted within 1.32 times the cation's usual distance to its three nearest anions, and their means are over the cations. The mean bond length averages each kind of bond's median. The formation energy is from the elements' crystals and molecules, whose runs had their own cutoff and k-meshes, with no correction. The electrons' responses are plain r²SCAN's. The spectrum is of independent electrons on a finer mesh, with the empty bands raised by HSE06's shift. Tauc's line is fitted where α is 30,000 to 200,000 per cm, and no gap is given where it ends well below the cells' lowest transitions. The index is at 633 nm, from ε∞ in a finite field, with that spectrum's dispersion.", "check_against_measurements": {"summary": "Against measurements on dense films and bulk glasses of oxides and oxynitrides, this method's mean error, and its root-mean-square error in a change, were: density 1% low and 5% (45 cases); Young's modulus 18% low and 21% (29 cases); index 1% high and 3% (34 cases); dielectric constant κ 3% low and 37% (76 cases); Tauc gap 13% low and 23% (31 cases, and 1 with no value). Over amorphous materials of all sorts, they were 1% high and 2% for 50 bond lengths, and 1% high and 13% for 53 coordination numbers. No formation energy or thermal conductivity was compared.", "properties": {"density": {"bar": "met", "least_change_taken_as_resolved": "12%"}, "Young's modulus": {"bar": "missed, with an error in a change of 21% (23% among films), against a bar of 11% and 64% for predicting no change", "least_change_taken_as_resolved": "26%"}, "refractive index": {"bar": "missed, with an error in a change of 4.1% among films, against a bar of 3.5% and 19% for predicting no change", "least_change_taken_as_resolved": "7%"}, "dielectric constant κ": {"bar": "missed, with an error in a change of 37% (45% among films), against a bar of 15% and 90% for predicting no change", "least_change_taken_as_resolved": "57%"}, "Tauc gap": {"bar": "missed, with an error in a change of 23%, against a bar of 9% and 39% for predicting no change", "least_change_taken_as_resolved": "26%"}, "mean bond length": {"bar": "missed, with an error in a change of 2.7% among films, against a bar of 2% and 22% for predicting no change", "least_change_taken_as_resolved": "4%"}, "mean coordination number": {"bar": "missed, with an error in a change of 13% (15% among films), against a bar of 10% and 69% for predicting no change", "least_change_taken_as_resolved": "17%"}}}, "atoms_in_the_cell": {"Al": 9, "Hf": 16, "O": 62, "Y": 11}, "density_g_per_cm3": 6.882, "youngs_modulus_gpa": 141.426, "mean_coordination": 6.028, "mean_bond_length_angstrom": 2.118, "formation_energy_ev_per_atom": -3.653, "static_dielectric_constant": 16.321, "refractive_index": 1.972, "tauc_gap_ev": 5.515, "bulk_modulus_gpa": 125.334, "shear_modulus_gpa": 53.9, "electronic_dielectric_constant": 3.789, "hse06_gap_between_levels_at_gamma_ev": 5.203, "failures": [], "structure_from_the_learned_potential": {"cubic_cell_side_angstrom": 10.722, "positions_angstrom": {"Al": [[5.253, 9.938, 4.254], [0.181, 5.074, 4.322], [1.493, 8.556, 8.672], [4.085, 4.664, 1.694], [8.433, 2.795, 2.098], [6.089, 7.585, 1.897], [3.926, 2.286, 4.594], [9.423, 7.627, 7.46], [3.634, 8.826, 1.616]], "Hf": [[5.432, 7.296, 6.54], [0.279, 9.289, 2.266], [10.034, 2.913, 10.0], [1.445, 6.149, 0.98], [5.325, 9.786, 10.262], [0.588, 5.481, 8.54], [7.461, 4.71, 7.876], [2.068, 0.298, 10.334], [6.741, 5.017, 0.364], [0.496, 9.833, 5.556], [4.526, 1.644, 1.743], [3.27, 4.777, 6.152], [7.371, 9.855, 7.711], [8.216, 7.9, 4.72], [6.191, 1.947, 6.611], [7.034, 1.798, 9.864]], "O": [[4.574, 8.865, 5.601], [0.13, 0.865, 6.458], [6.978, 9.484, 4.374], [3.05, 1.461, 3.296], [1.866, 6.987, 9.673], [7.745, 0.601, 6.373], [5.544, 0.437, 2.968], [9.062, 5.966, 8.007], [4.609, 3.429, 3.047], [9.722, 8.633, 5.978], [9.453, 10.244, 1.309], [2.803, 5.582, 2.488], [1.299, 0.09, 1.474], [0.723, 9.703, 9.729], [8.843, 1.572, 9.15], [10.454, 3.701, 8.045], [4.724, 7.957, 0.497], [2.36, 4.38, 8.017], [3.072, 1.314, 8.45], [9.394, 6.051, 4.58], [0.018, 3.332, 4.378], [10.02, 2.717, 1.336], [2.115, 8.023, 1.761], [8.923, 8.875, 8.554], [7.235, 10.343, 9.745], [0.236, 4.935, 10.406], [4.756, 0.825, 5.439], [7.777, 3.292, 6.437], [5.265, 3.554, 0.587], [5.556, 8.604, 8.344], [1.347, 8.78, 4.078], [7.554, 6.855, 0.725], [2.621, 2.906, 5.68], [5.05, 3.44, 5.604], [6.686, 9.219, 1.218], [10.623, 0.237, 3.857], [9.256, 8.508, 3.18], [6.643, 5.673, 6.31], [1.852, 9.4, 7.022], [4.475, 6.056, 4.952], [5.77, 0.475, 7.963], [4.602, 8.521, 3.043], [0.918, 1.865, 9.666], [1.677, 5.616, 5.236], [2.846, 2.215, 0.698], [3.882, 6.406, 7.402], [6.061, 5.616, 9.243], [3.791, 10.395, 0.959], [5.433, 5.82, 1.858], [7.799, 4.436, 2.162], [7.0, 6.913, 3.427], [6.005, 3.022, 8.386], [8.163, 1.972, 3.606], [8.012, 3.882, 9.957], [10.454, 7.581, 0.997], [7.37, 1.779, 1.11], [7.404, 8.064, 6.644], [3.229, 5.082, 0.09], [5.15, 1.12, 10.441], [3.291, 9.396, 9.326], [0.42, 7.354, 7.78], [0.327, 5.443, 2.567]], "Y": [[1.358, 2.277, 7.455], [6.2, 4.847, 4.097], [8.744, 8.814, 10.698], [2.851, 7.2, 3.947], [7.769, 10.664, 2.648], [3.792, 3.101, 9.644], [9.319, 2.029, 5.418], [9.101, 6.328, 2.298], [0.982, 1.89, 2.708], [4.053, 6.747, 9.526], [3.859, 10.252, 7.292]]}}, "structure_relaxed_by_dft": {"cubic_cell_side_angstrom": 10.694, "positions_angstrom": {"Al": [[5.233, 9.904, 4.245], [0.176, 5.058, 4.324], [1.483, 8.533, 8.652], [4.076, 4.639, 1.684], [8.393, 2.788, 2.09], [6.068, 7.569, 1.893], [3.924, 2.275, 4.574], [9.379, 7.602, 7.428], [3.622, 8.802, 1.616]], "Hf": [[5.42, 7.265, 6.513], [0.287, 9.271, 2.257], [10.001, 2.914, 9.971], [1.439, 6.129, 0.975], [5.327, 9.754, 10.242], [0.572, 5.473, 8.507], [7.435, 4.688, 7.852], [2.06, 0.295, 10.31], [6.716, 5.02, 0.358], [0.497, 9.812, 5.541], [4.527, 1.632, 1.734], [3.268, 4.76, 6.133], [7.355, 9.824, 7.693], [8.196, 7.876, 4.71], [6.18, 1.935, 6.585], [7.006, 1.791, 9.832]], "O": [[4.552, 8.84, 5.586], [0.144, 0.868, 6.441], [6.95, 9.444, 4.384], [3.048, 1.435, 3.29], [1.843, 6.966, 9.649], [7.729, 0.587, 6.346], [5.538, 0.435, 2.969], [9.043, 5.944, 7.999], [4.597, 3.413, 3.044], [9.707, 8.605, 5.949], [9.439, 10.242, 1.304], [2.798, 5.553, 2.481], [1.3, 0.105, 1.478], [0.707, 9.669, 9.725], [8.814, 1.567, 9.105], [10.418, 3.685, 8.014], [4.713, 7.935, 0.499], [2.36, 4.365, 7.999], [3.066, 1.295, 8.444], [9.356, 6.023, 4.581], [0.032, 3.319, 4.373], [9.979, 2.713, 1.334], [2.109, 7.997, 1.751], [8.914, 8.864, 8.521], [7.223, 10.316, 9.721], [0.22, 4.922, 10.381], [4.744, 0.814, 5.423], [7.756, 3.278, 6.417], [5.257, 3.542, 0.585], [5.541, 8.598, 8.302], [1.378, 8.791, 4.062], [7.531, 6.85, 0.713], [2.618, 2.891, 5.657], [5.042, 3.427, 5.587], [6.671, 9.202, 1.219], [10.562, 0.242, 3.849], [9.235, 8.495, 3.165], [6.623, 5.644, 6.28], [1.848, 9.372, 7.011], [4.466, 6.035, 4.939], [5.766, 0.486, 7.953], [4.603, 8.492, 3.034], [0.914, 1.858, 9.647], [1.663, 5.598, 5.239], [2.84, 2.226, 0.703], [3.858, 6.404, 7.375], [6.035, 5.61, 9.199], [3.778, 10.371, 0.962], [5.414, 5.808, 1.842], [7.767, 4.428, 2.143], [6.984, 6.89, 3.41], [5.981, 3.026, 8.356], [8.109, 1.996, 3.611], [7.989, 3.874, 9.927], [10.43, 7.563, 0.992], [7.331, 1.765, 1.111], [7.413, 8.012, 6.647], [3.22, 5.07, 0.086], [5.127, 1.112, 10.402], [3.278, 9.349, 9.311], [0.411, 7.343, 7.752], [0.33, 5.449, 2.58]], "Y": [[1.359, 2.271, 7.443], [6.211, 4.82, 4.079], [8.746, 8.804, 10.661], [2.836, 7.173, 3.947], [7.769, 10.632, 2.664], [3.787, 3.098, 9.608], [9.299, 2.018, 5.406], [9.072, 6.32, 2.286], [0.98, 1.902, 2.705], [4.032, 6.735, 9.496], [3.855, 10.217, 7.285]]}}, "run_times": ["melt and quench on the learned potential PET-MAD-S 1.6 (with VASP's single points, to correct its pressure), 6 runs (98 to 103 atoms): 6,679 to 9,343 s each on 4 vCPUs (AMD EPYC).", "r²SCAN+rVV10 relaxation in VASP, 6 runs (98 to 103 atoms): 365 to 808 s each on 16 vCPUs (AMD EPYC, Intel Xeon).", "r²SCAN response to a field in VASP, 4 runs (98 atoms): 866 to 1,777 s each on 16 vCPUs (AMD EPYC, Intel Xeon).", "r²SCAN+rVV10 force constants in VASP, 4 runs (98 atoms): 633 to 809 s each on 16 vCPUs (AMD EPYC).", "r²SCAN+rVV10 elastic constants in VASP, 6 runs (98 to 103 atoms): 913 to 1,233 s each on 16 vCPUs (AMD EPYC, Intel Xeon).", "HSE06 levels in VASP, 4 runs (98 atoms): 189 to 219 s each on 16 vCPUs (AMD EPYC, Intel Xeon).", "r²SCAN optical spectrum in VASP, 4 runs (98 atoms): 614 to 859 s each on 16 vCPUs (AMD EPYC)."]}